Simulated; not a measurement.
{"formula": "YBiPuO2", "space_group": "I4mm", "property": "magnetic ground state among collinear orders", "method": {"name": "r²SCAN", "program": "dft", "known_error": "On compounds of Ce, Yb and the actinides in our tests, it told rightly whether a magnet has a net moment or is an antiferromagnet in 29 of 41, and gave moments to 30 of 43 that have no magnetic order."}, "notes": ["The moments are spins alone, and a site's is that within a sphere whose radius is about 0.4 of its atom's shortest bond.", "The values with spin–orbit coupling rest on a further run, with no atom moved and the spins started along c. All the others leave it out. A small change in an actinide's spin doesn't show that the coupling matters little.", "The polarisation is averaged over about 0.1 eV.", "A partly filled 5f shell has several states in r²SCAN, and a calculation can end in one that is up to 0.1 eV per atom above the lowest, with another gap and another ranking of the magnetic orders. In our tests, r²SCAN's volumes for metals with moments on plutonium ran from 6% too small to 10% too large.", "The moments on plutonium are the spins alone, without the orbital moment, which opposes the spin and is usually as large or larger. The real moments on plutonium, and their order, may be quite different, and in many such metals they vanish. With five 5f electrons plutonium's real moment is about 1 μB at most, and with six it is zero, so a larger spin here doesn't mean a larger real moment.", "DFT can miss strong correlation in the 5f bands of plutonium, so the real states at the Fermi level may be quite different.", "Without a U, r²SCAN can turn an insulating oxide or halide with moments into a metal.", "r²SCAN can give a metal moments that are too large, or that the real one lacks, and can choose the wrong order."], "caution": "Some of these results are doubtful; see the notes after them.", "structure": {"cell": {"a": 3.907, "c": 13.418}, "sites": [["Y", "2a", 0, 0, 0], ["Bi", "2a", 0, 0, 0.336], ["Pu", "2a", 0, 0, 0.6731], ["O", "4b", 0, 0.5, 0.0823]], "relaxed_in": "r²SCAN", "starting_structure": "a calculated one from the Alexandria database"}, "values": {"magnetic_order": "ferromagnetic", "kind_of_order_is_decided_in_this_method": false, "net_moment_μB_per_formula_unit": 4.85, "magnetisation_T": 0.55, "site_moments_μB": {"Bi": -0.05, "Pu": 4.21}, "spin_polarisation_at_fermi_level_percent": 73, "with_spin_orbit": {"sizes_of_spin_moments_μB": {"Pu": 4.03}, "net_spin_moment_μB_per_formula_unit": 4.71}, "without_it_on_the_same_k_points": {"sizes_of_spin_moments_μB": {"Pu": 4.21}, "net_spin_moment_μB_per_formula_unit": 4.87}, "list_of_orders_from_another_structure_or_filling": [{"order": "spins opposed in half of the Pu–Pu pairs at 3.91 Å and half at 7.32 Å", "energy_meV_per_magnetic_atom": -59}, {"order": "parallel spins", "energy_meV_per_magnetic_atom": 0}, {"order": "spins opposed in none of the Pu–Pu pairs at 3.91 Å and all at 7.32 Å", "energy_meV_per_magnetic_atom": 2.8}, {"order": "spins opposed in all of the Pu–Pu pairs at 3.91 Å and half at 7.32 Å", "energy_meV_per_magnetic_atom": 101}]}, "ground_state": {"method": "r²SCAN", "program": "dft", "energy_above_hull_meV_per_atom": 2}, "notes_on_the_results": {"notes": ["By their coarse meshes of k-points, the list's energies can be several meV off.", "The magnetic order is undecided, since an order that lay near or below parallel spins in rougher runs has no final run on this structure. The values are for the lowest that has one.", "This is the lowest state found from eight collinear starts. The list's distances and energies, per Pu, are from rougher runs with fewer k-points, on the structure to which parallel spins first relaxed. With the two compared states relaxed and with the full k-points, the best other state lies 21 meV per Pu higher.", "Parallel spins gain 97 meV per Pu on leaving the crystal's symmetry, under which the electrons share a degenerate level's orbitals equally. That comes from filling some of those orbitals rather than others, together with the distortion, and mostly from the filling if the atoms hardly move.", "Spin–orbit coupling, which the search of orders leaves out, splits an f shell's levels by itself, so the real crystal may gain nothing by distorting.", "A distortion to a lower symmetry strains the crystal by up to 0.4% and shifts atoms by up to 0.04 Å, which is averaged out in the structure that is given. Before that averaging, Pu has 4 O (1 at 2.27, 2 at 2.30 and 1 at 2.34 Å).", "Another order, which lay 2.8 meV per Pu above parallel spins in the rougher runs, has no final run on this state's structure. So their lead may be smaller.", "The list is from before parallel spins gained 97 meV per Pu, so its differences hold much of that gain, and aren't couplings of the spins.", "Spin–orbit coupling takes the ground state's density of states at the Fermi level from 0.53 to 0.40 per eV per atom."]}}